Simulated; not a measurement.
{"formula": "LaPd4CuSb2", "space_group": "R-3m", "property": "electric field gradients and quadrupole couplings", "method": {"name": "r²SCAN", "program": "our DFT code", "known_error": "In our tests on 74 crystals, 83 quadrupole couplings of various elements lay typically 10% from the measured ones, and within 25% four times in five, though small ones can be far off."}, "notes": ["The gradients are for atoms at rest. Vzz is the tensor's principal value of largest size. A coupling is the size of eQVzz/h, for the isotope's tabulated quadrupole moment Q (Stone, IAEA, INDC(NDS)-0833, 2021). A site's number counts its element's sites in the structure's order.", "Spin–orbit coupling is left out, which can move the gradients at and beside Sb. In our tests it moved some heavy elements' by next to nothing, and Bi's in Bi₂Se₃ by over half."], "caution": "Some of these results are doubtful; see the notes after them.", "structure": {"cell": {"a": 4.468, "c": 26.694}, "sites": [["La", "3a", 0, 0, 0], ["Pd", "6c", 0, 0, 0.1393], ["Pd", "6c", 0, 0, 0.4048], ["Cu", "3b", 0, 0, 0.5], ["Sb", "6c", 0, 0, 0.242]], "relaxed_in": "r²SCAN", "starting_structure": "a calculated one from the Alexandria database"}, "values": {"sites": {"La": {"Vzz_1e21_V_per_m2": -1.63, "asymmetry": 0.0, "isotope": "139La", "quadrupole_coupling_size_MHz": 8.1, "highest_NQR_line_MHz": 1.74}, "Pd1": {"Vzz_1e21_V_per_m2": 1.35, "asymmetry": 0.0, "isotope": "105Pd", "quadrupole_coupling_size_MHz": 21.5, "highest_NQR_line_MHz": 6.46}, "Pd2": {"Vzz_1e21_V_per_m2": 1.0, "asymmetry": 0.0, "isotope": "105Pd", "quadrupole_coupling_size_MHz": 15.9, "highest_NQR_line_MHz": 4.78}, "Cu": {"Vzz_1e21_V_per_m2": 0.12, "asymmetry": 0.0, "Vzz_axis": "along c (towards a neighbouring Pd)", "isotope": "63Cu", "quadrupole_coupling_size_MHz": 0.66, "highest_NQR_line_MHz": 0.33}, "Sb": {"Vzz_1e21_V_per_m2": -2.8, "asymmetry": 0.0, "isotope": "121Sb", "quadrupole_coupling_size_MHz": 36.7, "highest_NQR_line_MHz": 11.0}}}, "ground_state": {"method": "r²SCAN", "program": "our DFT code", "energy_above_hull_meV_per_atom": 100, "magnetic_order": "none"}, "notes_on_the_results": {"notes": ["By Löwdin's projections, Cu's d orbitals hold 9.81 electrons, and dxy + dx²−y² − (dxz + dyz)/2 − dz² is 0.00, with z along the axis of Vzz. These counts move charge from anions to cations, so they compare only between sites with like neighbours, and to about 0.03 electron. A positive imbalance makes Vzz more positive, but uneven p orbitals, which aren't counted, often outweigh it.", "The gradient at Pd1 and Pd2 is what is left of large parts that cancel. In our repeats of gradients over 0.3 × 10²¹ V/m² that passed our other checks, our DFT code's and VASP's sizes differed by over a quarter at 3 of 36 sites of Pd and 12 of 55 of Pt.", "At La, Pd1, Pd2 and Sb, a coarser mesh of k-points may change the gradient by up to a quarter, or by 0.04 × 10²¹ V/m² where it is small."]}, "run_times": {"this_property": ["Our DFT code, r²SCAN single point with electric field gradients, 2 runs (8 atoms): 12 s (1,372 k-points) and 15 s (2,700 k-points) on 16 vCPUs.", "Our DFT code, r²SCAN single point (8 atoms, 722 k-points): 55 s on 4 vCPUs (Intel Xeon).", "Together these used 11 vCPU-minutes."]}}